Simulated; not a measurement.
{"formula": "C22H34O4", "space_group": "P-1", "property": "relaxed structure and formation energy", "method": {"name": "r²SCAN+rVV10", "program": "dft", "known_error": "On molecular and organic crystals with hydrogen in our tests, none with a Hubbard U, it put 14 formation energies 0.1 eV per atom below their measured enthalpies, and made volumes 5% too small, on average. Its competing phases and elements may have used any of our builds. Put on one zero, their energies agreed within 0.13 meV per atom in nine of ten, but about one magnetic run in fifty ended in another state."}, "notes": ["The hull is built from a list of measured and predicted phases of these elements, in the same method. Most of those were relaxed by a learned potential and then loosely by DFT, which in a few left the potential's cell as it was.", "The formation energy leaves out zero-point energy, which matters with so much hydrogen.", "The cohesive energy is relative to free atoms, and not to free molecules.", "An organic compound can lie far above the hull and still keep, since its bonds change only over high barriers.", "The groups are judged by their atoms' distances, and leave out bonds to metals.", "A label such as C1 counts that element's sites, in the structure's order.", "The formation energy is relative to graphite, H₂ molecules and O₂ molecules.", "Our list of phases has no other structure of this formula, so none was compared.", "In a crystal of molecules, the gap in r²SCAN+rVV10 was typically 35 to 45% narrower than by G₀W₀ in our tests."], "structure": {"cell": {"a": 6.697, "b": 8.183, "c": 9.054, "alpha": 70.45, "beta": 80.52, "gamma": 78.24}, "sites": [["C", "2i", 0.0123, 0.0129, 0.2324], ["C", "2i", 0.0383, 0.1711, 0.6908], ["C", "2i", 0.1009, 0.664, 0.8732], ["C", "2i", 0.1708, 0.8373, 0.7755], ["C", "2i", 0.2266, 0.3199, 0.457], ["C", "2i", 0.2337, 0.2057, 0.7329], ["C", "2i", 0.2744, 0.3697, 0.5943], ["C", "2i", 0.3452, 0.878, 0.838], ["C", "2i", 0.4106, 0.0508, 0.7434], ["C", "2i", 0.4346, 0.7712, 0.9645], ["C", "2i", 0.4839, 0.4233, 0.5746], ["H", "2i", 0.0285, 0.353, 0.1766], ["H", "2i", 0.0506, 0.6599, 0.9952], ["H", "2i", 0.0926, 0.736, 0.2784], ["H", "2i", 0.0829, 0.0218, 0.1123], ["H", "2i", 0.1282, 0.0327, 0.2946], ["H", "2i", 0.1343, 0.819, 0.572], ["H", "2i", 0.1714, 0.4342, 0.3603], ["H", "2i", 0.158, 0.4804, 0.6088], ["H", "2i", 0.2247, 0.5543, 0.8725], ["H", "2i", 0.2025, 0.2344, 0.845], ["H", "2i", 0.3603, 0.2431, 0.4102], ["H", "2i", 0.3895, 0.6453, 0.0328], ["H", "2i", 0.3955, 0.6879, 0.4291], ["H", "2i", 0.4693, 0.0467, 0.6241], ["H", "2i", 0.4405, 0.192, -0.0025], ["H", "2i", 0.4636, 0.9283, 0.2057], ["H", "2i", 0.5023, 0.5392, 0.3225], ["O", "2i", 0.0659, 0.2145, 0.5208], ["O", "2i", 0.2487, 0.8308, 0.6202]], "relaxed_in": "r²SCAN+rVV10", "before_relaxation": {"source": "a measured one from the Crystallography Open Database", "space_group": "P-1", "cell": {"a": 6.791, "b": 8.301, "c": 9.287, "alpha": 70.49, "beta": 81.33, "gamma": 79.27}, "sites": [["C", "2i", 0.0071, 0.0113, 0.2359], ["C", "2i", 0.0453, 0.1696, 0.6867], ["C", "2i", 0.0975, 0.6719, 0.8738], ["C", "2i", 0.1688, 0.8414, 0.7754], ["C", "2i", 0.2261, 0.3188, 0.4586], ["C", "2i", 0.2389, 0.2053, 0.7267], ["C", "2i", 0.2792, 0.3668, 0.5916], ["C", "2i", 0.3432, 0.884, 0.8338], ["C", "2i", 0.4097, 0.0532, 0.7379], ["C", "2i", 0.4304, 0.784, 0.9574], ["C", "2i", 0.4863, 0.4214, 0.57], ["H", "2i", 0.0148, 0.3469, 0.1708], ["H", "2i", 0.0529, 0.6766, 0.9779], ["H", "2i", 0.0687, 0.7468, 0.2865], ["H", "2i", 0.0699, 0.0193, 0.1308], ["H", "2i", 0.1093, 0.0288, 0.2927], ["H", "2i", 0.1489, 0.8235, 0.5808], ["H", "2i", 0.1765, 0.4238, 0.3764], ["H", "2i", 0.1769, 0.4655, 0.605], ["H", "2i", 0.2085, 0.5768, 0.8777], ["H", "2i", 0.2139, 0.2336, 0.8251], ["H", "2i", 0.3457, 0.2558, 0.4152], ["H", "2i", 0.3846, 0.6776, 0.0157], ["H", "2i", 0.4099, 0.6761, 0.4403], ["H", "2i", 0.4592, 0.0481, 0.6334], ["H", "2i", 0.4611, 0.1815, 0.0119], ["H", "2i", 0.4772, 0.9274, 0.217], ["H", "2i", 0.4925, 0.5526, 0.3374], ["O", "2i", 0.0707, 0.2102, 0.5216], ["O", "2i", 0.2442, 0.8299, 0.6258]]}}, "values": {"formation_energy_eV_per_atom": -0.214, "energy_above_hull_meV_per_atom": 139, "cohesive_energy_eV_per_atom": 4.55, "band_gap_eV": 4.68, "gap_is_direct": false, "least_direct_gap_eV": 4.75, "density_g_per_cm3": 1.32, "volume_Å3_per_atom": 7.59, "magnetic_order": "none", "covalent_groups_of_non_metals_per_formula_unit": {"C22H34O4": 1}, "dimensions_of_bonding": 0, "is_polar": false, "nearest_neighbours_Å": {"H–O": 0.98, "C–H": 1.08, "C–C": 1.33, "C–O": 1.43}, "neighbours": {"C1, C9 and C11": "2 H at 1.09 to 1.10 Å (107 to 108° apart) and 2 C at 1.50 to 1.54 Å (C–C–C 112 to 115°)", "C2": "1 H at 1.10 Å, 1 O at 1.45 Å and 2 C at 1.52 Å", "C3": "3 H at 1.09 Å and 1 C at 1.52 Å", "C4": "1 O at 1.43 Å and 3 C (2 at 1.52 and 1 at 1.54 Å)", "C5": "2 H at 1.09 and 1.10 Å (109° apart), 1 O at 1.44 Å and 1 C at 1.53 Å (O–C–C 106°)", "C6 and C7": "1 H at 1.10 Å and 3 C at 1.52 to 1.54 Å", "C8": "3 C (1 at 1.33, 1 at 1.50 and 1 at 1.52 Å)", "C10": "2 H at 1.08 Å (117° apart) and 1 C at 1.33 Å", "H1, H2, H3, H4, H5, H7, H8, H9, H10, H11, H12, H13, H14, H15, H16 and H17": "1 C at 1.08 to 1.10 Å", "H6": "1 O at 0.98 Å, facing 1 O at 1.80 Å (O–H···O 176°)", "O1": "2 C at 1.44 and 1.45 Å (110° apart)", "O2": "1 H at 0.98 Å and 1 C at 1.43 Å"}, "lowest_mixture_of_other_formulas": [{"formula": "CH4", "space_group": "I-43m", "share_of_atoms": 0.542, "formation_energy_eV_per_atom": -0.258, "structure_is_from": "the Materials Project"}, {"formula": "C", "share_of_atoms": 0.258}, {"formula": "H2O", "space_group": "R-3", "share_of_atoms": 0.2, "formation_energy_eV_per_atom": -1.067, "structure_is_from": "the Materials Project"}], "energy_above_that_mixture_meV_per_atom": 139}, "measured": ["Measured at 150 K: a = 6.791 Å, b = 8.301 Å, c = 9.287 Å, α = 70.49°, β = 81.33° and γ = 79.27° (Acta Crystallographica C, 1999; COD 2008843). The relaxed volume is 5.7% smaller. In the measured cell, the relaxed fractional coordinates put every atom but H within 0.11 Å of its measured place, and every H within 0.27 Å. A measured place of H is often rough, above all where it was found with X-rays, which hardly see H and put it too near the atom that it is bonded to."], "notes_on_the_results": {"notes": ["DFT reaches this structure both by itself and after a learned potential has taken the relaxation's first steps. No distortion of lower symmetry was looked for, except any that an order of spins or orbitals brings, so the crystal may be unstable against one.", "Its volume ends 6% smaller than in the measured structure from which it began. The calculation leaves out thermal and zero-point expansion.", "The strongest bonds, judged by their lengths, form separate C₂₂H₃₄O₄ groups, and the shortest contact between those is H–O at 1.80 Å. Between atoms other than H it is O–O at 2.78 Å.", "No moments survive from a start with parallel spins.", "The band gap is indirect, from the zone-boundary point k = (0, 0.5, 0) to the zone-boundary point k = (0, 0, 0.5). The least direct gap lies at a point near k = (0.04, −0.24, 0.35). Here k is in the reciprocal axes of the conventional cell."]}, "run_times": {"relaxation_and_ground_state": ["The learned potential PET-MAD, first guess at the structure, which DFT may not use (60 atoms): 54 s on 4 vCPUs (AMD EPYC).", "r²SCAN+rVV10 single point, 2 runs (60 atoms, 24 k-points, spin-polarised): 14 s each on 16 vCPUs (AMD EPYC).", "r²SCAN+rVV10 relaxation, 4 runs (60 atoms): from 15 s (12 k-points, 10 steps) to 25 s (24 k-points, 15 steps) on 16 vCPUs (AMD EPYC), summing to 79 s.", "r²SCAN+rVV10 single point with band energies, 3 runs (60 atoms, 24 k-points): from 8 s (bands at 15 k-points) to 20 s (bands at 92 k-points) on 16 vCPUs (AMD EPYC), summing to 42 s.", "Together these used 43 vCPU-minutes."]}}